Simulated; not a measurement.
{"material": "amorphous WO₃", "defect": "P in place of W", "method": "These results are calculated by density functional theory, in the hybrid HSE06 unless a key names another functional. The film is modelled by 6 periodic cells, with no surface, which were chosen from 7 for a low energy and a wide gap. First the learned potential PET-MAD-S 1.6 quenched them from the melt at about 70 K/ps, with springs to keep hot anions from pairing. r²SCAN then aged each by keeping whichever of over 100 local disturbances lowered it, and r²SCAN+rVV10 relaxed it to zero stress. Plain r²SCAN then relaxed its atoms once more. Each site is a random W atom of a cell. The film only relaxes about the defect, and isn't melted or annealed with it, so an impurity that was there during growth may be bonded otherwise. Our plane-wave PAW DFT code relaxed each charge at fixed volume and spin, first in r²SCAN (500 eV) from distorted starts and from the neighbouring charges' structures, and then in HSE06 (450 eV) from the best of those, at Γ. Spin–orbit coupling and zero-point motion are left out. Charged cells have Kumagai and Oba's correction, and vertical levels that of Gake et al., both in our own code, with the film's dielectric constants from perturbation theory in r²SCAN, at Γ in one to three of its cells.", "known_error": "In our tests, mostly on vacancies, H and main-group guests in oxides and nitrides, a site's thermodynamic level in HSE06 moved by 0.05 eV in VASP at the same structures (root mean square), by 0.2 in a cell four times as large, and by 0.2 with 60% more starts, which moved a mean of six sites by 0.1. Most hardly moved, and a few by 1 eV or more. Those starts moved HSE06's vertical levels by 0.4 eV, and formation energies in both HSE06 and r²SCAN by 0.2, apart from two sites in Si₃N₄. Where we compared them, HSE06's gaps of such cells lay from about 1.5 eV under measured ones (SiO₂ and AlN) to about 1 over (Nb₂O₅), so whether a level near an edge is in a real film's gap isn't settled.", "check_against_measurements": "In HSE06, eleven vertical levels in amorphous oxides were 0.9 eV from measured absorption, photoemission and detrapping energies (root mean square), which misses our bar of 0.6, though an absorption also has the attraction that these leave out. The error in a change was 1.2 eV, against 2.1 for predicting none. HSE06's thermodynamic levels in two silicate glasses failed against redox potentials in melts: under 80% of pairs were in order, and changes were worse than predicting none. A melt compensates each charge and these cells don't, and the errors follow the defect's charge, by about 1 eV for each unit.", "warnings": [], "definitions": "A level is the Fermi level at which two relaxed charges are equal in energy, whatever barrier lies between them. A vertical level keeps the atoms of its first charge, and has no attraction between electron and hole. Each method's edges are its own highest filled and lowest empty levels of the same cell with nothing added. They can be tail states, and they and the film's own traps can lie on the miscoordinated atoms that a fast quench leaves. U is the level at which a charge gains an electron less that at which it loses one. It is given only at sites where every carrier is on or beside the defect, and the spin on the P changes in both steps with no bond between anions made or broken, so its mean needn't be the difference of the mean levels. A carrier counts as spread if under about half of it lies in a sphere of 15 atoms' volume. So small a cell can't hold a shallow, hydrogen-like state. A state with no unpaired electron is spin-restricted. Each method has its own state of each charge, which is the lowest that it found, except that one with a spread carrier has to be 0.7 eV lower to count, and one with a carrier trapped elsewhere 0.5 eV. Charges that weren't tried can be lower, as the film itself can trap further carriers. A bond is any contact within 0.45 Å of the covalent radii's sum that no third atom bridges at over 80°. Formation energies have the Fermi level at the method's own valence edge, and exchange atoms with black P and bcc W. They leave out what the glass itself gained, where undoing the defect shows a gain. If the P held all the change, its formal valence would be the charge plus 6. An atom's spin or share is that in its Voronoi cell.", "charges_tried": ["0", "−1", "−2", "−3"], "site": "3 of 6", "place_angstrom": [10.63, 8.91, 8.68], "bonds_of_the_W_that_was_there_in_r2scan": "O at 1.69, O at 1.86, O at 1.88, O at 1.93, O at 1.93 Å", "the_host_cells_atoms_by_number_of_bonds_in_r2scan": {"O": {"1": 17, "2": 60, "3": 4}, "W": {"5": 13, "6": 14}}, "structure_before_relaxing_made_from_the_r2scan_host": {"lattice_angstrom": [[13.076, 2.743, 0.456], [2.852, 10.944, 2.184], [0.395, 2.059, 14.539]], "positions_angstrom": {"O1": [8.55, 12.13, 15.22], "O2": [10.51, 5.98, 4.17], "O3": [5.85, 3.83, 6.12], "O4": [2.91, 10.72, 3.11], "O5": [12.76, 9.62, 3.88], "O6": [4.72, 9.64, 12.73], "O7": [7.08, 9.39, 11.33], "O8": [12.87, 6.83, 3.3], "O9": [10.05, 4.89, 6.62], "O10": [13.39, 7.77, 11.85], "O11": [3.62, 7.99, 7.64], "O12": [4.78, 4.95, 12.53], "O13": [14.14, 7.93, 5.31], "O14": [7.73, 2.81, 4.44], "O15": [4.32, 8.75, 2.22], "O16": [5.36, 11.27, 7.78], "O17": [4.28, 4.92, 7.91], "O18": [10.1, 7.51, 7.58], "O19": [7.68, 4.61, 8.01], "O20": [5.98, 8.4, 14.82], "O21": [10.49, 11.22, 4.57], "O22": [10.87, 10.92, 14.27], "O23": [13.02, 7.49, 15.55], "O24": [7.53, 10.27, 8.55], "O25": [6.2, 11.68, 1.29], "O26": [10.71, 8.49, 5.16], "O27": [15.04, 8.64, 7.47], "O28": [14.76, 5.8, 6.96], "O29": [2.77, 11.97, 0.78], "O30": [8.43, 6.86, 5.55], "O31": [8.42, 12.11, 6.99], "O32": [10.35, 10.4, 7.93], "O33": [9.4, 5.57, 13.91], "O34": [11.16, 7.65, 13.64], "O35": [6.84, 6.98, 10.2], "O36": [11.23, 9.99, 1.83], "O37": [4.05, 6.64, 10.38], "O38": [4.61, 10.13, 0.04], "O39": [5.66, 3.57, 2.86], "O40": [11.34, 9.56, 16.38], "O41": [10.44, 7.19, 16.1], "O42": [0.83, 9.67, 4.92], "O43": [7.0, 10.67, 13.68], "O44": [9.21, 9.17, 3.04], "O45": [5.45, 9.0, 9.21], "O46": [8.83, 9.38, 15.59], "O47": [13.3, 12.42, 14.07], "O48": [3.81, 6.3, 5.14], "O49": [15.44, 7.12, 3.03], "O50": [1.76, 12.27, 4.91], "O51": [2.87, 2.23, 1.25], "O52": [5.73, 6.54, 6.66], "O53": [5.84, 4.56, 9.98], "O54": [6.24, 2.3, 8.39], "O55": [7.56, 7.81, 7.87], "O56": [4.88, 6.03, 2.67], "O57": [3.48, 8.89, 4.68], "O58": [11.6, 9.11, 10.33], "O59": [13.94, 6.94, 9.09], "O60": [14.42, 9.64, 10.0], "O61": [1.92, 9.33, 0.82], "O62": [5.92, 7.24, 12.45], "O63": [7.08, 13.35, 13.02], "O64": [12.45, 8.51, 8.16], "O65": [5.74, 9.25, 6.57], "O66": [8.31, 8.07, 13.43], "O67": [9.14, 8.62, 9.79], "O68": [13.09, 9.58, 13.94], "O69": [2.41, 6.97, 3.1], "O70": [7.97, 9.53, 5.87], "O71": [7.37, 4.7, 1.19], "O72": [2.16, 5.14, 13.46], "O73": [14.06, 10.79, 16.21], "O74": [3.77, 3.1, 4.56], "O75": [3.19, 10.45, 9.34], "O76": [5.96, 7.81, 4.36], "O77": [6.43, 11.79, 5.38], "O78": [2.98, 10.42, 6.64], "O79": [14.33, 4.87, 4.31], "O80": [12.19, 6.49, 6.43], "O81": [4.96, 5.92, 14.9], "W82": [13.32, 8.36, 10.1], "W83": [6.05, 2.9, 4.58], "W84": [6.25, 8.97, 13.02], "W85": [6.11, 3.97, 8.11], "W86": [6.86, 12.35, 14.35], "W87": [5.43, 5.96, 11.06], "W88": [10.3, 6.44, 6.01], "W89": [4.3, 7.65, 3.67], "W90": [3.29, 2.5, -0.5], "W91": [7.25, 8.71, 9.65], "W92": [13.79, 7.16, 7.08], "W93": [2.29, 10.52, 4.94], "W94": [5.59, 4.89, 1.45], "W95": [12.93, 7.74, 13.76], "W96": [9.77, 10.81, 15.77], "W97": [3.7, 6.34, 6.94], "W98": [1.13, 5.73, 3.07], "W99": [15.82, 5.36, 3.66], "W100": [10.87, 9.71, 3.89], "W101": [6.96, 7.74, 6.19], "W102": [11.5, 5.9, 2.62], "W103": [9.32, 7.13, 14.56], "W104": [7.03, 10.77, 6.8], "W105": [12.69, 11.17, 15.01], "W106": [3.22, 10.26, 1.34], "W107": [4.17, 9.89, 8.09], "P108": [10.63, 8.91, 8.68]}}, "gap_in_hse06_ev": 3.6, "gap_in_r2scan_ev": 2.44, "levels": [{"charges": "0/−1", "above_valence_edge_in_hse06_ev": 1.43, "below_conduction_edge_in_hse06_ev": 2.16, "above_valence_edge_in_r2scan_ev": 0.57, "notes_on_hse06": ["Here the spin changes on the atoms beside the P, and hardly on the P itself."]}, {"charges": "−1/−2", "above_valence_edge_in_hse06_ev": 3.5, "below_conduction_edge_in_hse06_ev": 0.09, "above_valence_edge_in_r2scan_ev": 2.53, "notes_on_hse06": ["Here a carrier lies mainly on the film's atoms beyond the defect's first neighbours at charge −2, in a trap that the film has anyway or that the defect made."]}, {"charges": "−2/−3", "above_valence_edge_in_hse06_ev": 3.76, "below_conduction_edge_in_hse06_ev": -0.16, "above_valence_edge_in_r2scan_ev": 2.79, "notes_on_hse06": ["Here it lies above the conduction edge, so charge −3 is at best metastable.", "Here a carrier lies mainly on the film's atoms beyond the defect's first neighbours at charge −2 and −3, in a trap that the film has anyway or that the defect made."]}], "vertical_levels": [{"from_charge": "0", "to_charge": "−1", "above_valence_edge_in_hse06_ev": 3.19, "below_conduction_edge_in_hse06_ev": 0.4}, {"from_charge": "−1", "to_charge": "0", "above_valence_edge_in_hse06_ev": 0.03, "below_conduction_edge_in_hse06_ev": 3.57}], "gained_by_the_glass_itself_in_hse06_ev": 0.1, "gained_by_the_glass_itself_in_r2scan_ev": 0.09, "states_in_hse06": [{"charge": "0", "unpaired_electrons": 1, "carriers": "on or beside the defect", "lowest_of_the_charges_tried_at_fermi_levels": "below 1.43 eV", "formation_energy_in_r2scan_ev": 1.88, "bonds_of_the_added_P": "O at 1.50, O at 1.53, O at 1.53, O at 1.57 Å", "atoms_with_most_spin": [{"atom": "O32", "spin": 0.81, "from_the_added_atom_angstrom": 1.6, "bonds": "P at 1.57 Å"}, {"atom": "O58", "spin": 0.17, "from_the_added_atom_angstrom": 1.5, "bonds": "P at 1.50, W at 2.19 Å"}], "unpaired_electrons_tried_in_either_method": [1], "starts": {"HSE06": 4, "r²SCAN": 13}, "largest_force_ev_per_angstrom": 0.021, "relaxed_positions_of_atoms_that_moved_over_0.15_angstrom": {"O1": [8.45, 12.14, 15.34], "O6": [4.81, 9.55, 12.63], "O10": [13.21, 7.83, 11.99], "O13": [14.31, 7.89, 5.15], "O18": [10.26, 7.31, 7.81], "O21": [10.62, 11.22, 4.7], "O22": [10.73, 10.93, 14.42], "O28": [14.88, 5.72, 6.9], "O32": [11.3, 9.39, 8.75], "O40": [11.21, 9.59, 16.49], "O44": [9.21, 9.27, 3.17], "O46": [8.64, 9.46, 15.84], "O47": [13.08, 12.51, 14.08], "O58": [11.39, 7.45, 10.15], "O59": [13.22, 5.2, 10.69], "O60": [15.17, 7.02, 10.34], "O62": [6.07, 7.2, 12.43], "O64": [13.22, 7.18, 8.5], "O67": [9.17, 8.42, 9.76], "O68": [12.97, 9.66, 14.02], "O80": [12.24, 6.48, 6.17], "W82": [13.48, 6.84, 10.37], "W92": [13.89, 7.06, 6.8], "W96": [9.65, 10.82, 15.94], "W98": [1.17, 5.75, 2.92], "W105": [12.54, 11.27, 15.06], "P108": [10.51, 8.08, 9.1]}}, {"charge": "−1", "unpaired_electrons": 0, "lowest_of_the_charges_tried_at_fermi_levels": "above 1.43 eV and below 3.50 eV", "formation_energy_in_r2scan_ev": 2.45, "correction_included_in_hse06_ev": 0.25, "bonds_of_the_added_P": "O at 1.46, O at 1.53, O at 1.59, O at 1.61 Å", "unpaired_electrons_tried_in_either_method": [0], "starts": {"HSE06": 3, "r²SCAN": 12}, "largest_force_ev_per_angstrom": 0.019, "relaxed_positions_of_atoms_that_moved_over_0.15_angstrom": {"O1": [8.43, 12.14, 15.35], "O6": [4.82, 9.56, 12.57], "O7": [7.25, 9.36, 11.3], "O10": [13.12, 7.84, 12.06], "O12": [4.72, 5.08, 12.46], "O13": [14.32, 7.88, 5.13], "O18": [10.3, 7.22, 7.82], "O21": [10.63, 11.22, 4.72], "O22": [10.71, 10.98, 14.42], "O25": [6.14, 11.8, 1.17], "O28": [14.87, 5.68, 6.86], "O29": [2.76, 12.05, 0.92], "O32": [11.22, 9.48, 8.49], "O34": [11.06, 7.71, 13.76], "O36": [11.25, 10.09, 1.96], "O37": [4.12, 6.8, 10.33], "O40": [11.21, 9.62, 16.48], "O44": [9.21, 9.29, 3.17], "O46": [8.64, 9.46, 15.84], "O47": [13.07, 12.53, 14.1], "O49": [15.41, 7.09, 2.87], "O58": [11.42, 7.49, 10.1], "O59": [13.52, 5.35, 10.7], "O60": [15.01, 7.59, 10.23], "O62": [6.07, 7.21, 12.42], "O64": [13.17, 7.09, 8.42], "O67": [9.23, 8.43, 9.71], "O68": [12.94, 9.68, 14.06], "O72": [2.12, 5.27, 13.54], "O79": [14.36, 4.85, 4.15], "O80": [12.24, 6.44, 6.08], "W82": [13.41, 7.01, 10.35], "W92": [13.87, 7.01, 6.77], "W95": [12.82, 7.87, 13.85], "W96": [9.65, 10.82, 15.95], "W98": [1.17, 5.75, 2.92], "W105": [12.53, 11.3, 15.08], "P108": [10.65, 8.25, 9.01]}}, {"charge": "−2", "unpaired_electrons": 1, "carriers": "some trapped elsewhere in the film", "lowest_of_the_charges_tried_at_fermi_levels": "above 3.50 eV", "formation_energy_in_r2scan_ev": 4.99, "correction_included_in_hse06_ev": 0.55, "bonds_of_the_added_P": "O at 1.46, O at 1.54, O at 1.58, O at 1.61 Å", "atoms_with_most_spin": [{"atom": "W94", "spin": 0.41, "from_the_added_atom_angstrom": 8.5, "bonds": "O at 1.78, O at 1.82, O at 1.88, O at 1.88, O at 1.95 Å"}, {"atom": "W84", "spin": 0.14, "from_the_added_atom_angstrom": 6.0, "bonds": "O at 1.68, O at 1.85, O at 1.89, O at 1.97, O at 2.00, O at 2.28 Å"}, {"atom": "W90", "spin": 0.12, "from_the_added_atom_angstrom": 8.2, "bonds": "O at 1.74, O at 1.81, O at 1.85, O at 1.92, O at 1.93 Å"}], "unpaired_electrons_tried_in_either_method": [1], "starts": {"HSE06": 4, "r²SCAN": 22}, "largest_force_ev_per_angstrom": 0.036, "relaxed_positions_of_atoms_that_moved_over_0.15_angstrom": {"O6": [4.8, 9.66, 12.59], "O7": [7.24, 9.39, 11.31], "O10": [13.13, 7.84, 12.05], "O12": [4.62, 5.08, 12.42], "O13": [14.32, 7.89, 5.12], "O18": [10.3, 7.24, 7.82], "O20": [5.87, 8.35, 14.7], "O21": [10.64, 11.21, 4.7], "O22": [10.71, 10.94, 14.41], "O25": [6.26, 11.82, 1.21], "O32": [11.19, 9.52, 8.51], "O34": [11.07, 7.69, 13.76], "O37": [4.06, 6.86, 10.35], "O40": [11.21, 9.6, 16.47], "O44": [9.21, 9.26, 3.18], "O46": [8.63, 9.44, 15.85], "O47": [13.06, 12.51, 14.07], "O58": [11.41, 7.5, 10.1], "O59": [13.51, 5.38, 10.63], "O60": [15.01, 7.61, 10.2], "O64": [13.15, 7.2, 8.41], "O67": [9.23, 8.43, 9.73], "O68": [12.95, 9.65, 14.06], "O72": [2.08, 5.27, 13.58], "O80": [12.25, 6.44, 6.1], "W82": [13.4, 7.04, 10.32], "W92": [13.87, 7.05, 6.76], "W95": [12.84, 7.84, 13.85], "W96": [9.66, 10.79, 15.95], "W98": [1.19, 5.74, 2.9], "W105": [12.52, 11.27, 15.06], "P108": [10.63, 8.27, 9.02]}}, {"charge": "−3", "unpaired_electrons": 2, "carriers": "some trapped elsewhere in the film", "formation_energy_in_r2scan_ev": 7.77, "correction_included_in_hse06_ev": 0.94, "bonds_of_the_added_P": "O at 1.46, O at 1.53, O at 1.59, O at 1.60 Å", "atoms_with_most_spin": [{"atom": "W98", "spin": 0.85, "from_the_added_atom_angstrom": 6.7, "bonds": "O at 1.88, O at 1.95, O at 1.95, O at 1.95, O at 1.96, O at 1.99 Å"}, {"atom": "W102", "spin": 0.2, "from_the_added_atom_angstrom": 6.9, "bonds": "O at 1.81, O at 1.81, O at 1.93, O at 1.95, O at 1.96, O at 2.00 Å"}, {"atom": "W89", "spin": 0.17, "from_the_added_atom_angstrom": 8.5, "bonds": "O at 1.79, O at 1.79, O at 1.81, O at 2.01, O at 2.08, O at 2.11 Å"}, {"atom": "W92", "spin": 0.14, "from_the_added_atom_angstrom": 4.2, "bonds": "O at 1.67, O at 1.84, O at 1.87, O at 1.88, O at 1.99 Å"}], "other_minima": [{"uncorrected_energy_over_this_in_hse06_ev": 0.05, "unpaired_electrons": 0}, {"uncorrected_energy_over_this_in_hse06_ev": 0.1, "unpaired_electrons": 0}], "unpaired_electrons_tried_in_either_method": [0, 2], "starts": {"HSE06": 6, "r²SCAN": 37}, "largest_force_ev_per_angstrom": 0.024, "relaxed_positions_of_atoms_that_moved_over_0.15_angstrom": {"O1": [8.39, 12.02, 15.37], "O6": [4.75, 9.55, 12.51], "O7": [7.16, 9.28, 11.28], "O10": [13.09, 7.81, 12.02], "O13": [14.29, 7.84, 5.14], "O14": [7.63, 2.98, 4.17], "O18": [10.26, 7.3, 7.84], "O20": [5.88, 8.31, 14.72], "O22": [10.69, 10.95, 14.37], "O28": [14.87, 5.7, 6.92], "O32": [11.23, 9.5, 8.66], "O34": [10.99, 7.7, 13.75], "O39": [5.43, 3.47, 2.76], "O43": [6.89, 10.58, 13.74], "O46": [8.71, 9.32, 15.76], "O47": [13.05, 12.51, 14.01], "O49": [15.57, 7.09, 2.85], "O51": [2.99, 2.11, 1.21], "O58": [11.36, 7.4, 10.14], "O59": [13.29, 5.22, 10.64], "O60": [15.04, 7.26, 10.33], "O63": [7.15, 13.2, 13.04], "O64": [13.16, 7.18, 8.47], "O67": [9.22, 8.42, 9.79], "O68": [12.92, 9.65, 14.0], "O73": [14.02, 10.9, 16.06], "O77": [6.57, 11.81, 5.43], "O79": [14.45, 4.89, 4.12], "O80": [12.22, 6.5, 6.19], "W82": [13.37, 6.88, 10.34], "W84": [6.29, 8.93, 12.83], "W89": [4.06, 7.61, 3.52], "W91": [7.39, 8.55, 9.43], "W92": [13.91, 7.07, 6.8], "W95": [12.76, 7.85, 13.82], "W96": [9.68, 10.72, 15.91], "W98": [1.06, 5.57, 2.87], "W99": [15.96, 5.39, 3.57], "W101": [6.88, 7.8, 5.88], "W105": [12.53, 11.28, 15.04], "P108": [10.63, 8.24, 9.09]}}]}